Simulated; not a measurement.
{"material": "amorphous Ge₃₁Te₅₀S₁₉", "family": "selector and phase-change alloys", "design": {"base": "Te", "second": "Ge", "second_percent": 31, "third": "S", "third_percent": 19, "fourth": null, "fourth_percent": 0}, "nominal_atomic_percent": {"Ge": 31.0, "S": 19.0, "Te": 50.0}, "method": "One cell of this glass, which learned potentials quenched from the melt and DFT then relaxed. One cell's values scatter about the glass's. The melts were cooled under a load, which was chosen to bring six trial glasses near their measured densities. So fast a quench leaves more disorder than a real glass has, and the composition may really crystallise or unmix. VASP then calculated the cells in r²SCAN+rVV10 at one k-point, without spin. A cell counts as relaxed if no force is over 0.15 eV/Å. A learned potential proposes how the ions follow a strain or a field, and directions in which it slides are pinned. That can leave one cell's modulus a fifth too high. The moduli are Voigt's averages, an upper bound. Neighbours are counted within 0.4 Å of the sum of their covalent radii but not across four-membered rings, and their means are over the atoms. The mean bond length averages each kind of bond's median. The formation energy is from the elements' crystals and molecules, whose runs had their own cutoff and k-meshes, with no correction. The electrons' responses are plain r²SCAN's. The spectrum is of independent electrons on a finer mesh, with the empty bands raised by HSE06's shift. Tauc's line is fitted where α is 100,000 to 400,000 per cm. The index is at 1550 nm, from that spectrum alone. The index leaves out the defects' absorption, below the Tauc gap or under 0.25 eV in r²SCAN. A nearly gapless cell's index can be a fifth from the others'.", "check_against_measurements": {"summary": "Against measurements on chalcogenide films and glasses, this method's mean error, and its root-mean-square error in a change, were: density 3% low and 4% (32 cases, and 1 with no value); Young's modulus 14% low and 20% (32 cases); index 7% high and 11% (18 cases); dielectric constant κ 4% high and 24% (8 cases, and 2 with no value); Tauc gap 22% low and 29% (27 cases). Over amorphous materials of all sorts, they were 1% high and 2% for 50 bond lengths, and 1% high and 13% for 53 coordination numbers. Between like materials the Tauc gap did no better than predicting no change. There were too few cases to judge dielectric constant κ. No formation energy or thermal conductivity was compared.", "properties": {"density": {"bar": "met", "least_change_taken_as_resolved": "10%"}, "Young's modulus": {"bar": "missed, with an error in a change of 20%, against a bar of 13% and 44% for predicting no change", "least_change_taken_as_resolved": "22%"}, "refractive index": {"bar": "missed, with an error in a change of 11%, against a bar of 3.5% and 22% for predicting no change", "least_change_taken_as_resolved": "13%"}, "mean bond length": {"bar": "missed, with an error in a change of 2.7% among films, against a bar of 2% and 22% for predicting no change", "least_change_taken_as_resolved": "4%"}, "mean coordination number": {"bar": "missed, with an error in a change of 13% (15% among films), against a bar of 10% and 69% for predicting no change", "least_change_taken_as_resolved": "17%"}}, "failed": {"Tauc gap, between like materials": "an error in a change of 29%, against a bar of 9% and 24% for predicting no change"}}, "atoms_in_the_cell": {"Ge": 31, "S": 19, "Te": 50}, "density_g_per_cm3": 4.844, "youngs_modulus_gpa": 21.711, "mean_coordination": 2.68, "mean_bond_length_angstrom": 2.54, "formation_energy_ev_per_atom": -0.04, "static_dielectric_constant": 19.456, "refractive_index": 3.644, "tauc_gap_ev": 0.747, "bulk_modulus_gpa": 14.941, "shear_modulus_gpa": 8.63, "electronic_dielectric_constant": 11.534, "hse06_gap_between_levels_at_gamma_ev": 1.019, "failures": [], "structure_from_the_learned_potential": {"cubic_cell_side_angstrom": 14.55, "positions_angstrom": {"Ge": [[11.138, 12.667, 9.943], [10.699, 4.948, 8.986], [14.069, 2.173, 1.769], [4.091, 14.301, 6.138], [11.315, 7.98, 14.353], [3.532, 0.405, 13.708], [10.614, 1.404, 9.127], [7.57, 13.129, 7.992], [4.424, 0.914, 8.907], [10.934, 1.969, 14.26], [9.101, 7.335, 11.647], [5.928, 13.049, 12.002], [2.249, 8.459, 4.82], [6.172, 7.459, 3.481], [2.346, 4.759, 0.913], [7.959, 0.16, 1.366], [5.2, 2.965, 1.128], [9.669, 6.921, 2.974], [11.872, 7.392, 6.268], [0.707, 0.145, 6.714], [12.99, 11.321, 7.28], [2.413, 12.368, 11.896], [3.538, 4.803, 9.513], [11.783, 4.863, 12.445], [8.093, 12.295, 0.654], [5.746, 7.501, 10.559], [4.34, 8.007, 7.211], [13.944, 10.712, 11.002], [7.456, 2.498, 8.153], [0.659, 7.67, 8.176], [11.219, 13.406, 1.877]], "S": [[14.188, 7.321, 6.137], [10.616, 8.801, 12.353], [2.546, 0.016, 11.734], [12.232, 11.925, 11.757], [2.326, 0.457, 5.024], [9.456, 3.224, 9.868], [10.248, 14.534, 10.807], [12.576, 13.243, 8.332], [4.422, 11.557, 11.18], [10.035, 11.532, 1.5], [12.055, 2.657, 12.417], [5.272, 13.585, 14.053], [4.752, 8.564, 5.045], [1.114, 11.84, 10.148], [3.376, 3.389, 2.361], [7.084, 8.179, 12.213], [5.29, 1.609, 6.926], [9.4, 7.994, 1.011], [3.582, 13.522, 8.204]], "Te": [[2.374, 9.715, 7.33], [0.611, 3.435, 14.068], [11.65, 3.516, 1.644], [1.944, 14.322, 1.064], [6.448, 0.701, 10.538], [9.225, 7.069, 9.053], [4.147, 6.136, 14.101], [1.406, 11.89, 14.277], [5.806, 0.923, 2.595], [8.358, 1.737, 13.874], [8.917, 4.321, 2.953], [3.422, 5.561, 7.039], [6.633, 10.549, 1.941], [13.334, 12.887, 3.264], [9.693, 0.428, 3.232], [4.486, 2.701, 13.206], [11.034, 10.441, 5.793], [13.6, 3.287, 6.805], [0.163, 9.096, 12.885], [8.153, 11.845, 12.623], [8.405, 8.222, 4.787], [7.516, 11.722, 5.662], [7.673, 4.94, 6.827], [12.219, 14.313, 14.23], [13.154, 1.884, 9.181], [0.256, 3.911, 3.76], [13.037, 9.302, 9.005], [13.229, 0.957, 5.04], [1.973, 5.959, 11.269], [9.289, 11.19, 8.918], [6.392, 8.911, 8.474], [5.946, 4.9, 10.473], [2.424, 2.49, 9.535], [2.05, 10.534, 3.107], [3.304, 8.367, 11.074], [0.993, 6.304, 2.499], [9.244, 5.13, 12.954], [6.43, 4.759, 4.342], [12.9, 5.59, 10.217], [3.186, 8.595, 1.438], [4.906, 10.029, 14.425], [6.437, 5.269, 0.87], [9.225, 0.655, 7.023], [12.97, 9.982, 0.341], [10.84, 4.308, 6.454], [5.143, 12.576, 4.55], [0.563, 12.045, 6.023], [12.648, 10.043, 3.546], [13.2, 6.058, 14.261], [12.16, 6.96, 3.591]]}}, "structure_relaxed_by_dft": {"cubic_cell_side_angstrom": 14.687, "positions_angstrom": {"Ge": [[11.18, 12.843, 9.955], [10.88, 5.041, 9.148], [14.09, 2.263, 1.89], [4.088, 14.355, 6.064], [11.513, 7.902, 14.426], [3.539, 0.456, 13.827], [10.724, 1.462, 9.117], [7.733, 13.452, 8.049], [4.493, 0.867, 8.802], [11.071, 1.998, 14.378], [9.205, 7.434, 11.878], [5.89, 13.156, 12.005], [2.409, 8.356, 5.074], [5.998, 7.243, 3.63], [2.493, 4.916, 1.022], [8.053, 0.12, 1.227], [5.334, 3.054, 1.104], [9.755, 6.888, 2.985], [12.066, 7.35, 6.416], [0.656, 0.107, 6.625], [12.929, 11.436, 7.233], [2.343, 12.602, 11.934], [3.592, 4.759, 9.623], [12.088, 4.876, 12.595], [8.165, 12.401, 0.489], [5.821, 7.467, 10.8], [4.423, 8.121, 7.439], [13.971, 10.914, 11.051], [7.661, 2.798, 8.298], [0.605, 7.772, 8.403], [11.368, 13.464, 1.79]], "S": [[14.364, 7.101, 6.378], [10.62, 8.986, 12.575], [2.544, 0.12, 11.834], [12.235, 12.097, 11.805], [2.304, 0.369, 4.952], [9.544, 3.283, 9.935], [10.259, 0.033, 10.775], [12.648, 13.359, 8.359], [4.316, 11.734, 11.206], [10.196, 11.651, 1.153], [12.196, 2.639, 12.514], [5.328, 13.757, 14.08], [4.898, 8.686, 5.285], [1.02, 12.059, 10.198], [3.548, 3.505, 2.406], [7.132, 8.099, 12.507], [5.405, 1.428, 6.82], [9.605, 7.997, 1.043], [3.577, 13.615, 8.158]], "Te": [[2.378, 9.766, 7.497], [0.697, 3.542, 14.334], [11.684, 3.654, 1.599], [1.975, 14.496, 1.063], [6.402, 0.676, 10.562], [9.362, 7.167, 9.251], [4.337, 6.226, 14.308], [1.258, 12.1, 14.285], [5.916, 0.924, 2.483], [8.51, 1.731, 13.899], [9.064, 4.246, 3.096], [3.508, 5.667, 7.197], [6.824, 10.645, 1.844], [13.457, 12.899, 3.253], [9.775, 0.303, 3.131], [4.495, 2.774, 13.331], [10.911, 10.689, 5.739], [13.714, 3.212, 6.754], [0.166, 9.355, 12.942], [8.139, 11.974, 12.559], [8.32, 8.247, 4.621], [7.304, 11.682, 6.058], [7.876, 5.265, 6.986], [12.501, 14.56, 14.431], [13.238, 1.921, 9.21], [0.359, 3.956, 3.854], [13.096, 9.469, 9.027], [13.263, 0.741, 4.901], [2.061, 5.837, 11.48], [9.356, 11.353, 8.883], [6.437, 9.027, 8.808], [6.015, 4.859, 10.594], [2.476, 2.455, 9.316], [1.808, 10.352, 3.439], [3.339, 8.265, 11.189], [1.062, 6.371, 2.64], [9.531, 5.193, 13.096], [6.557, 4.594, 4.63], [13.138, 5.621, 10.322], [3.211, 8.772, 1.589], [4.408, 10.983, 0.462], [6.667, 5.326, 0.887], [9.371, 0.969, 6.952], [13.165, 9.92, 0.431], [11.054, 4.473, 6.564], [5.3, 12.694, 4.475], [0.469, 12.056, 6.095], [12.656, 10.018, 3.649], [13.626, 6.026, 14.376], [12.252, 7.012, 3.723]]}}, "run_times": ["melt and quench on a learned NEP in LAMMPS, and an anneal on PET-MAD-S 1.6, 6 runs (100 atoms): 714 to 814 s each on 4 vCPUs (Intel Xeon).", "r²SCAN+rVV10 relaxation in VASP, 6 runs (100 atoms): 909 to 1,408 s each on 16 vCPUs (AMD EPYC, Intel Xeon).", "r²SCAN response to a field in VASP, with no result: 191 s on 16 vCPUs (AMD EPYC).", "r²SCAN+rVV10 elastic constants in VASP, 6 runs (100 atoms): 801 to 1,796 s each on 16 vCPUs (AMD EPYC, Intel Xeon).", "HSE06 levels in VASP, 4 runs (100 atoms): 251 to 307 s each on 16 vCPUs (AMD EPYC).", "r²SCAN optical spectrum in VASP, 4 runs (100 atoms): 714 to 1,005 s each on 16 vCPUs (AMD EPYC, Intel Xeon).", "r²SCAN response to a field in VASP, 3 runs (100 atoms): 1,523 to 4,382 s each on 16 vCPUs (AMD EPYC, Intel Xeon).", "r²SCAN+rVV10 force constants in VASP, 3 runs (100 atoms): 652 to 873 s each on 16 vCPUs (AMD EPYC, Intel Xeon)."]}